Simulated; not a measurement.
{"material": "amorphous Si₆₅Ca₃₅ oxynitride with 22% N", "family": "silicate glasses and oxynitrides", "design": {"base": "Si", "second": "Ca", "second_percent": 35, "third": null, "third_percent": 0, "fourth": null, "fourth_percent": 0, "nitrogen": 22}, "nominal_atomic_percent": {"Ca": 14.08, "N": 13.15, "O": 46.63, "Si": 26.14}, "method": "One cell of this glass, which learned potentials quenched from the melt and DFT then relaxed. One cell's values scatter about the glass's. Springs kept the hot anions from pairing. So fast a quench leaves more disorder than a real glass has, and the composition may really crystallise or unmix. VASP then calculated the cells in r²SCAN+rVV10 at one k-point, without spin. A cell counts as relaxed if no force is over 0.15 eV/Å. A learned potential proposes how the ions follow a strain or a field, and directions in which it slides are pinned. That can leave one cell's modulus a fifth too high. The moduli are Voigt's averages, an upper bound. Neighbours are counted within 1.32 times the cation's usual distance to its three nearest anions, and their means are over the cations. The mean bond length averages each kind of bond's median. The formation energy is from the elements' crystals and molecules, whose runs had their own cutoff and k-meshes, with no correction. The electrons' responses are plain r²SCAN's. The spectrum is of independent electrons on a finer mesh, with the empty bands raised by HSE06's shift. Tauc's line is fitted where α is 30,000 to 200,000 per cm, and no gap is given where it ends well below the cells' lowest transitions. The index is at 633 nm, from ε∞ in a finite field, with that spectrum's dispersion.", "check_against_measurements": {"summary": "Against measurements on dense films and bulk glasses of oxides and oxynitrides, this method's mean error, and its root-mean-square error in a change, were: density 1% low and 5% (45 cases); Young's modulus 18% low and 21% (29 cases); index 1% high and 3% (34 cases); dielectric constant κ 3% low and 37% (76 cases); Tauc gap 13% low and 23% (31 cases, and 1 with no value). Over amorphous materials of all sorts, they were 1% high and 2% for 50 bond lengths, and 1% high and 13% for 53 coordination numbers. No formation energy or thermal conductivity was compared.", "properties": {"density": {"bar": "met", "least_change_taken_as_resolved": "12%"}, "Young's modulus": {"bar": "missed, with an error in a change of 21% (23% among films), against a bar of 11% and 64% for predicting no change", "least_change_taken_as_resolved": "26%"}, "refractive index": {"bar": "missed, with an error in a change of 4.1% among films, against a bar of 3.5% and 19% for predicting no change", "least_change_taken_as_resolved": "7%"}, "dielectric constant κ": {"bar": "missed, with an error in a change of 37% (45% among films), against a bar of 15% and 90% for predicting no change", "least_change_taken_as_resolved": "45%"}, "Tauc gap": {"bar": "missed, with an error in a change of 23%, against a bar of 9% and 39% for predicting no change", "least_change_taken_as_resolved": "26%"}, "mean bond length": {"bar": "missed, with an error in a change of 2.7% among films, against a bar of 2% and 22% for predicting no change", "least_change_taken_as_resolved": "4%"}, "mean coordination number": {"bar": "missed, with an error in a change of 13% (15% among films), against a bar of 10% and 69% for predicting no change", "least_change_taken_as_resolved": "17%"}}}, "atoms_in_the_cell": {"Ca": 14, "N": 12, "O": 46, "Si": 25}, "density_g_per_cm3": 2.859, "mean_coordination": 4.795, "mean_bond_length_angstrom": 2.007, "formation_energy_ev_per_atom": -2.749, "static_dielectric_constant": 10.167, "refractive_index": 1.71, "tauc_gap_ev": 5.766, "electronic_dielectric_constant": 2.869, "hse06_gap_between_levels_at_gamma_ev": 4.925, "failures": ["It gave no elastic constants. They came out unstable, which this method's noise can cause."], "structure_from_the_learned_potential": {"cubic_cell_side_angstrom": 10.809, "positions_angstrom": {"Ca": [[9.006, 1.264, 7.632], [9.355, 10.318, 1.433], [5.67, 2.331, 10.403], [0.088, 1.96, 3.095], [9.671, 6.844, 6.959], [6.285, 6.709, 4.953], [5.849, 6.815, 8.311], [7.181, 0.652, 4.723], [1.365, 6.36, 10.637], [1.251, 9.374, 8.317], [2.724, 5.124, 7.702], [7.989, 5.21, 10.514], [7.072, 10.058, 9.829], [3.246, 7.696, 2.664]], "N": [[1.053, 1.909, 9.048], [7.819, 3.202, 0.866], [5.67, 5.201, 3.284], [1.954, 5.111, 1.735], [4.649, 3.195, 5.094], [5.021, 0.583, 8.847], [0.495, 3.23, 7.012], [9.501, 8.344, 2.819], [10.225, 1.766, 0.604], [5.614, 7.817, 2.809], [0.8, 3.982, 4.174], [0.403, 0.239, 6.886]], "O": [[3.016, 8.419, 4.92], [7.0, 4.475, 5.789], [6.283, 2.537, 3.124], [9.493, 4.746, 5.855], [3.204, 10.036, 1.935], [7.741, 6.331, 1.775], [8.429, 7.358, 5.24], [7.349, 9.371, 3.966], [0.017, 7.619, 8.877], [1.937, 2.405, 0.948], [5.261, 6.207, 0.76], [5.912, 2.664, 7.447], [3.881, 3.936, 0.109], [3.453, 9.589, 7.456], [0.604, 8.518, 5.861], [9.229, 9.38, 10.05], [1.146, 10.751, 0.338], [5.974, 4.779, 9.6], [7.972, 1.343, 9.753], [5.3, 7.997, 6.424], [4.594, 1.253, 1.154], [10.282, 5.747, 2.539], [0.885, 5.868, 6.207], [8.57, 1.32, 2.845], [3.638, 6.136, 9.493], [5.433, 10.521, 3.153], [5.356, 8.733, 9.237], [2.661, 1.791, 6.407], [8.503, 2.275, 5.706], [4.978, 0.709, 5.958], [9.729, 6.951, 0.351], [1.872, 8.219, 0.862], [8.473, 3.826, 3.566], [0.655, 0.034, 4.079], [3.437, 1.087, 3.817], [8.263, 7.048, 8.947], [9.483, 3.41, 9.333], [4.867, 5.164, 6.956], [3.028, 9.78, 9.909], [0.977, 4.764, 9.186], [2.688, 7.232, 6.874], [7.156, 0.236, 7.172], [7.134, 9.682, 1.261], [9.363, 9.838, 5.278], [1.581, 6.648, 3.945], [3.768, 3.355, 2.63]], "Si": [[9.471, 7.837, 9.755], [4.316, 9.89, 8.89], [4.184, 0.477, 2.451], [6.084, 6.35, 2.167], [8.767, 8.625, 4.299], [8.877, 2.357, 10.644], [3.845, 1.683, 5.267], [0.96, 5.288, 3.089], [7.813, 2.722, 2.494], [1.253, 1.652, 7.235], [3.787, 8.4, 6.373], [0.243, 3.445, 8.741], [0.93, 1.54, 10.771], [4.653, 5.281, 10.388], [1.688, 7.308, 5.466], [5.573, 3.862, 6.378], [5.76, 0.995, 7.411], [2.356, 9.697, 0.592], [0.297, 4.372, 5.698], [9.306, 6.923, 2.003], [8.358, 3.764, 5.184], [0.163, 10.173, 5.418], [5.104, 3.672, 3.474], [2.832, 3.729, 1.385], [6.377, 9.285, 2.616]]}}, "structure_relaxed_by_dft": {"cubic_cell_side_angstrom": 10.797, "positions_angstrom": {"Ca": [[8.997, 1.272, 7.631], [9.35, 10.303, 1.433], [5.671, 2.326, 10.394], [0.067, 1.963, 3.087], [9.658, 6.834, 6.944], [6.28, 6.72, 4.948], [5.853, 6.827, 8.31], [7.191, 0.627, 4.734], [1.365, 6.359, 10.616], [1.23, 9.365, 8.324], [2.723, 5.13, 7.69], [7.981, 5.21, 10.494], [7.079, 10.035, 9.8], [3.251, 7.65, 2.656]], "N": [[1.057, 1.907, 9.047], [7.801, 3.202, 0.868], [5.625, 5.221, 3.293], [1.959, 5.107, 1.726], [4.627, 3.203, 5.099], [5.007, 0.591, 8.84], [0.495, 3.224, 7.007], [9.513, 8.329, 2.809], [10.203, 1.759, 0.606], [5.608, 7.823, 2.79], [0.808, 3.97, 4.169], [0.397, 0.236, 6.886]], "O": [[3.016, 8.412, 4.903], [6.986, 4.472, 5.764], [6.269, 2.548, 3.139], [9.486, 4.743, 5.847], [3.223, 10.013, 1.936], [7.732, 6.316, 1.773], [8.427, 7.343, 5.222], [7.359, 9.357, 3.941], [0.025, 7.592, 8.863], [1.925, 2.397, 0.962], [5.243, 6.193, 0.76], [5.92, 2.662, 7.438], [3.87, 3.92, 0.095], [3.433, 9.586, 7.453], [0.599, 8.512, 5.851], [9.25, 9.382, 10.028], [1.138, 10.735, 0.361], [5.97, 4.775, 9.587], [7.947, 1.342, 9.743], [5.303, 8.009, 6.42], [4.58, 1.261, 1.147], [10.271, 5.72, 2.526], [0.886, 5.864, 6.202], [8.546, 1.309, 2.842], [3.622, 6.136, 9.486], [5.457, 10.533, 3.143], [5.34, 8.73, 9.236], [2.668, 1.776, 6.416], [8.499, 2.272, 5.7], [4.985, 0.706, 5.954], [9.715, 6.941, 0.346], [1.867, 8.202, 0.874], [8.468, 3.821, 3.554], [0.645, 0.051, 4.074], [3.438, 1.081, 3.819], [8.248, 7.054, 8.937], [9.468, 3.403, 9.329], [4.869, 5.17, 6.967], [3.012, 9.776, 9.904], [0.979, 4.764, 9.176], [2.694, 7.227, 6.861], [7.159, 0.225, 7.174], [7.141, 9.67, 1.239], [9.349, 9.831, 5.269], [1.58, 6.635, 3.936], [3.762, 3.343, 2.625]], "Si": [[9.469, 7.828, 9.743], [4.297, 9.888, 8.885], [4.186, 0.479, 2.452], [6.074, 6.347, 2.163], [8.775, 8.612, 4.284], [8.856, 2.352, 10.638], [3.844, 1.68, 5.269], [0.964, 5.274, 3.083], [7.79, 2.717, 2.491], [1.254, 1.648, 7.236], [3.784, 8.404, 6.361], [0.244, 3.443, 8.736], [0.922, 1.533, 10.769], [4.641, 5.27, 10.371], [1.685, 7.299, 5.456], [5.565, 3.863, 6.377], [5.762, 0.992, 7.41], [2.352, 9.683, 0.605], [0.304, 4.363, 5.692], [9.302, 6.906, 2.001], [8.351, 3.764, 5.175], [0.162, 10.166, 5.417], [5.085, 3.679, 3.481], [2.827, 3.717, 1.379], [6.38, 9.284, 2.6]]}}, "run_times": ["melt and quench on the learned potential PET-MAD-S 1.6 (with VASP's single points, to correct its pressure), 6 runs (95 to 104 atoms): 3,961 to 4,555 s each on 4 vCPUs (Intel Xeon).", "r²SCAN+rVV10 relaxation in VASP, 6 runs (95 to 104 atoms): 195 to 723 s each on 16 vCPUs (AMD EPYC, Intel Xeon).", "r²SCAN response to a field in VASP, 4 runs (95 to 104 atoms): 1,001 to 1,743 s each on 16 vCPUs (AMD EPYC, Intel Xeon).", "r²SCAN+rVV10 force constants in VASP, 4 runs (95 to 104 atoms): 410 to 741 s each on 16 vCPUs (AMD EPYC, Intel Xeon).", "r²SCAN+rVV10 elastic constants in VASP, 5 runs (95 to 104 atoms): 809 to 1,059 s each on 16 vCPUs (AMD EPYC, Intel Xeon).", "HSE06 levels in VASP, 4 runs (95 to 104 atoms): 120 to 243 s each on 16 vCPUs (AMD EPYC, Intel Xeon).", "r²SCAN optical spectrum in VASP, 4 runs (95 to 104 atoms): 331 to 712 s each on 16 vCPUs (AMD EPYC, Intel Xeon).", "r²SCAN+rVV10 elastic constants in VASP, with no result: 905 s on 16 vCPUs (Intel Xeon)."]}